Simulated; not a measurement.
{"formula": "Nb4Ru5Ir4", "space_group": "I4/m", "property": "Mössbauer parameters", "of": {"nucleus": "193Ir"}, "method": {"name": "r²SCAN", "program": "dft", "known_error": "These runs use's own PAW data, which differ from the ground state's."}, "notes": ["Spin–orbit coupling is left out, which can move the gradients at and beside Ir. In our tests it moved some heavy elements' by next to nothing, and Bi's in Bi₂Se₃ by over half."], "structure": {"cell": {"a": 10.012, "c": 3.892}, "sites": [["Nb", "8h", 0.1385, 0.2218, 0], ["Ru", "2a", 0, 0, 0], ["Ru", "8h", 0.3082, 0.4646, 0], ["Ir", "8h", 0.0804, 0.6113, 0]], "relaxed_in": "r²SCAN", "starting_structure": "a calculated one from the Alexandria database"}, "values": {"sites": {"Ir": {"isomer_shift_mm_per_s": 0.82, "quadrupole_splitting_mm_per_s": -0.21, "Vzz_1e21_V_per_m2": -1.33, "asymmetry": 0.48, "Vzz_axis": "at right angles to c"}}}, "ground_state": {"method": "r²SCAN", "program": "dft", "energy_above_hull_meV_per_atom": 89, "magnetic_order": "none"}, "notes_on_the_results": {"notes": ["The parameters are for atoms at rest. Velocities are for the γ ray of 73 keV. The splitting has the sign of eQVzz, for the ground level's tabulated quadrupole moment Q of +751 mb (Stone, IAEA, INDC(NDS)-0833, 2021).", "At Ir, a coarser mesh of k-points changes the quadrupole splitting by 0.02 mm/s.", "By Löwdin's projections in the DFT code, Ir's d orbitals hold 7.89 electrons, and dxy + dx²−y² − (dxz + dyz)/2 − dz² is +0.01, with z along the axis of Vzz. These counts move charge from anions to cations, so they compare only between sites with like neighbours, and to about 0.03 electron. A positive imbalance makes Vzz more positive, but uneven p orbitals, which aren't counted, often outweigh it.", "The isomer shift is against Ir metal, from the density at the nucleus by a straight line that is fitted to the measured shifts of 7 sites. So few sites make the known error itself unsure, and five of them are complex ions, which we calculated in salts of our own choice."]}, "run_times": {"this_property": ["r²SCAN single point with electric field gradients (13 atoms, 1,029 k-points): 68 s on 4 vCPUs (Intel Xeon).", "r²SCAN single point with electric field gradients on a coarser k-mesh as a check (13 atoms, 648 k-points): 1.7 min on 4 vCPUs (Intel Xeon).", "r²SCAN single point (13 atoms, 648 k-points): 17 s on 16 vCPUs (Intel Xeon).", "Together these used 16 vCPU-minutes."]}}